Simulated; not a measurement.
{"formula": "Zr2IrGe2", "space_group": "C2/m", "property": "electric field gradients and quadrupole couplings", "method": {"name": "r²SCAN", "program": "dft", "known_error": "These runs use's own PAW data, which differ from the ground state's."}, "notes": ["The gradients are for atoms at rest. Vzz is the tensor's principal value of largest size. A coupling is the size of eQVzz/h, for the isotope's tabulated quadrupole moment Q (Stone, IAEA, INDC(NDS)-0833, 2021). A site's number counts its element's sites in the structure's order.", "Spin–orbit coupling is left out, which can move the gradients at and beside Ir. In our tests it moved some heavy elements' by next to nothing, and Bi's in Bi₂Se₃ by over half."], "structure": {"cell": {"a": 10.051, "b": 4.06, "c": 9.893, "beta": 116.61}, "sites": [["Zr", "4i", 0.0052, 0, 0.1764], ["Zr", "4i", 0.1843, 0, 0.6132], ["Ir", "4i", 0.2831, 0, 0.1718], ["Ge", "4i", 0.3555, 0, 0.952], ["Ge", "4i", 0.4611, 0, 0.614]], "relaxed_in": "r²SCAN", "starting_structure": "a calculated one from the Alexandria database"}, "values": {"sites": {"Zr1": {"Vzz_1e21_V_per_m2": -7.57, "asymmetry": 0.34, "isotope": "91Zr", "quadrupole_coupling_size_MHz": 32.2, "highest_NQR_line_MHz": 9.46}, "Zr2": {"Vzz_1e21_V_per_m2": -2.38, "asymmetry": 0.15, "isotope": "91Zr", "quadrupole_coupling_size_MHz": 10.1, "highest_NQR_line_MHz": 3.03}, "Ir": {"Vzz_1e21_V_per_m2": 13.8, "asymmetry": 0.67, "Vzz_axis": "at 67° to its shortest bond (to Ge)", "isotope": "191Ir", "quadrupole_coupling_size_MHz": 272, "highest_NQR_line_MHz": 146}, "Ge1": {"Vzz_1e21_V_per_m2": 8.99, "asymmetry": 0.49, "isotope": "73Ge", "quadrupole_coupling_size_MHz": 42.6, "highest_NQR_line_MHz": 6.96}, "Ge2": {"Vzz_1e21_V_per_m2": 6.46, "asymmetry": 0.13, "isotope": "73Ge", "quadrupole_coupling_size_MHz": 30.6, "highest_NQR_line_MHz": 5.09}}}, "ground_state": {"method": "r²SCAN", "program": "dft", "energy_above_hull_meV_per_atom": 45, "magnetic_order": "none"}, "notes_on_the_results": {"notes": ["By Löwdin's projections in the DFT code, Ir's d orbitals hold 8.04 electrons, and dxy + dx²−y² − (dxz + dyz)/2 − dz² is +0.01, with z along the axis of Vzz. These counts move charge from anions to cations, so they compare only between sites with like neighbours, and to about 0.03 electron. A positive imbalance makes Vzz more positive, but uneven p orbitals, which aren't counted, often outweigh it.", "The gradient at Ir is less sure than the known error says.", "At Zr1, Zr2, Ge1 and Ge2, a coarser mesh of k-points may change the gradient by up to a quarter, or by 0.04 × 10²¹ V/m² where it is small."]}, "run_times": {"this_property": ["r²SCAN single point with electric field gradients (10 atoms, 2,240 k-points): 51 s on 16 vCPUs (Intel Xeon).", "r²SCAN single point with electric field gradients on a coarser k-mesh as a check (10 atoms, 1,024 k-points): 85 s on 4 vCPUs (Intel Xeon).", "r²SCAN single point (10 atoms, 540 k-points): 19 s on 16 vCPUs (AMD EPYC).", "Together these used 24 vCPU-minutes."]}}